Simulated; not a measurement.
{"formula": "Sr2NiSn6", "space_group": "Amm2", "property": "orbital make-up of the electronic states", "method": {"name": "r²SCAN, with Löwdin's projections of the states", "program": "our DFT code", "known_error": "In our tests on 61 crystals, our DFT code and VASP agreed within 0.05 eV on a centre and 1 point on a share nine times in ten, but another choice of orbitals often changes a share by 10 to 60% of itself, and typically moves a centre by 0.1 eV, or by 0.3 for an early metal's d and 0.7 for a metal's p."}, "notes": ["Our DFT code projects the states on free atoms' orbitals, made orthogonal by Löwdin's method, and our own script averages over energy, so counts and shares are approximate.", "A shell's centre is the mean energy of the middle 80% of its filled states, over all its element's atoms, and its marks are the means around their 10% and 90% points. Its count includes its share of the bonds, so a formally empty shell has one too.", "Energies are from the Fermi level, and states are counted down to −12 eV, or −17 for Sn 5s and Sn 5p. A shell may have gaps between its marks, so its centre is a mean and needn't be a level. Weight in a distant band can pull a mark far out, and the centre too.", "Densities of states are of both spins, and are converged to about 5%, except beside narrow peaks and in dips. Those at the Fermi level are averaged over about 0.1 eV, so beside a steep edge they take in its tail.", "The rest of the states lies in shells that aren't named, such as most elements' outer s, or in no orbital, as between the atoms. Most metals' empty p shells aren't projected on, so their neighbours' counts and shares take in part of that weight.", "The empty d shell of Sr is projected on for the shares, and not for the counts.", "The d shell of Sr is wide enough to take in part of the neighbours' states, so its weight at the Fermi level can be too high.", "These states are calculated without spin–orbit coupling, which would split Sn 5p.", "The remaining notes are on the crystal's structure and ground state.", "r²SCAN puts grey tin, the reference for Sn, about 0.1 eV per atom too far below white tin, the metal (against the real difference in Mehl et al., arXiv:2010.07168). So a metal's formation energy can be about 0.1 eV too high for each Sn atom, as our fit to measured intermetallics also finds, with a wide scatter. That changes its energy above the hull only where elemental Sn is a competing phase."], "values": {"filled_shells": {"Ni 3d": {"electrons_per_atom": 9.0, "centre_eV": -1.7, "lower_mark_eV": -2.8, "upper_mark_eV": -0.8}, "Sn 5s": {"electrons_per_atom": 1.5, "centre_eV": -7.13, "lower_mark_eV": -9.4, "upper_mark_eV": -3.3}, "Sn 5p": {"electrons_per_atom": 2.9, "centre_eV": -2.39, "lower_mark_eV": -6.6, "upper_mark_eV": -0.5}}, "states_at_the_fermi_level_per_eV_per_atom": 0.39, "mean_states_per_eV_per_atom_in_ranges_from_the_fermi_level": {"−1.5 to 0 eV": 0.77, "−0.3 to 0 eV": 0.43, "0 to 0.3 eV": 0.38, "0 to 1.5 eV": 0.33}, "shares_at_the_fermi_level_percent": {"Sn 5p": 59, "Sr 4d": 20, "Ni 3d": 13, "Sn 5s": 5, "the rest": 3}, "states_at_the_fermi_level_per_eV_per_atom_of_its_element": {"Sr 4d": 0.36, "Ni 3d": 0.45, "Sn 5s": 0.029, "Sn 5p": 0.35}}, "structure": {"cell": {"a": 4.532, "b": 4.472, "c": 24.915}, "sites": [["Sr", "2a", 0, 0, 0], ["Sr", "2a", 0, 0, 0.3332], ["Ni", "2b", 0.5, 0, 0.5572], ["Sn", "2a", 0, 0, 0.6072], ["Sn", "2a", 0, 0, 0.7229], ["Sn", "2b", 0.5, 0, 0.1077], ["Sn", "2b", 0.5, 0, 0.2236], ["Sn", "2b", 0.5, 0, 0.4553], ["Sn", "2b", 0.5, 0, 0.8842]], "relaxed_in": "r²SCAN", "starting_structure": "a calculated one from the Alexandria database"}, "ground_state": {"method": "r²SCAN", "program": "our DFT code", "energy_above_hull_meV_per_atom": 46, "magnetic_order": "none"}, "notes_on_the_results": {"notes": ["Within 1.5 eV of the Fermi level the density of states, per eV and atom and averaged over about 0.1 eV, is highest (1.07) at −1.45 eV. It stays above half of that from −2.88 to −0.28 eV, which reaches beyond those 1.5 eV. Within 1.5 eV of the Fermi level it is lowest (0.26) at +0.75 eV."]}, "run_times": {"this_property": ["Our DFT code, r²SCAN single point with density of states, 2 runs (9 atoms, 8×8×8 k-mesh, 15×15×15 k-mesh for the density of states): 3.0 min each on 16 vCPUs (Intel Xeon).", "Of these, the runs added for the analysis of the shells (methods run: r²SCAN) used 48 vCPU-minutes.", "Of these, the runs added for the analysis of the Fermi level (methods run: r²SCAN) used 48 vCPU-minutes.", "A calculation may also rest on runs that weren't added for it."]}}